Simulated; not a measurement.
{"formula": "Y4IrAg3", "space_group": "P4/mmm", "property": "optical response and colour of a metal", "method": {"name": "r²SCAN", "program": "dft", "known_error": "In our tests on 21 metals, its reflectance near 633 nm missed the measured one by 4 percentage points in the median, but by 19 to 28 in copper, TiN and AuAl₂, and in an earlier test by 38 in VN."}, "notes": ["The spectrum is that of independent particles, without local fields or spin–orbit coupling. The free electrons' damping isn't calculated, but taken as 0.1 eV. The transitions between bands are smeared by 0.1 eV, and their lifetimes, which would smooth peaks and dips, are left out.", "A reflectance is a flat surface's at normal incidence, and the colour is that of its mirror reflection in daylight. They and ε are means over polarisations. The film is free-standing and has that mean ε, and the sunlight is AM1.5G. The sphere is far smaller than the wavelength, and a value for a range is a mean over photon energy.", "r²SCAN puts the filled d bands of Ag too high, so any transitions from them begin too low, in a true metal by some tenths of an eV.", "The lowest plasmon is taken as the first energy at which ε₁ rises through zero with an ε₂ under 2, or under 5 if that zero is sharp. The strongest peak of energy loss can lie far higher. Over 8 eV ε₁ often grazes zero, so the plasmon can be many eV wide, and another zero could have counted. Its energy hasn't been tested against measurement."], "structure": {"cell": {"a": 3.539, "c": 14.541}, "sites": [["Y", "2g", 0, 0, 0.1122], ["Y", "2g", 0, 0, 0.3716], ["Ir", "1c", 0.5, 0.5, 0], ["Ag", "1d", 0.5, 0.5, 0.5], ["Ag", "2h", 0.5, 0.5, 0.2449]], "relaxed_in": "r²SCAN", "starting_structure": "a calculated one from the Alexandria database"}, "values": {"unscreened_plasma_energy_of_free_electrons_eV": 5.02, "least_unscreened_plasma_energy_over_polarisations_eV": 4.82, "polarisation_of_plasmon_and_onset": "none, as they are those of the mean ε", "lowest_plasmon_eV": 11.71, "interband_onset_eV": null, "reflectance_percent": {"450 nm": 36, "550 nm": 39, "633 nm": 51, "650 nm": 52}, "permittivity_at_633_nm": {"ε1": -3.6, "ε2": 7.9}, "interband_ε2": {"0.5 eV": 66, "0.75 eV": 33, "1 eV": 17, "1.25 eV": 9.4, "1.5 eV": 5.7, "2 eV": 7.2, "3 eV": 6.9, "5 eV": 8.3}, "plasmonic_quality_−ε1/ε2_at_633_nm": 0.45, "colour_CIELAB": {"L*": 70, "a*": 7, "b*": 7, "C*": 10}, "sunlight_absorbed_by_an_opaque_piece_percent": 39, "daylight_through_a_10_nm_film_percent": 50, "width_of_hyperbolic_range_eV": 0.0, "absorption_of_a_small_sphere_in_water_um2_per_um3": {"400 to 700 nm": 29, "700 to 1350 nm": 8.6}, "mean_interband_ε2_from_800_to_2500_nm": 23}, "ground_state": {"method": "r²SCAN", "program": "dft", "energy_above_hull_meV_per_atom": 27, "magnetic_order": "none"}, "notes_on_the_results": {"notes": ["The free electrons' plasma energy is 5.02 eV (5.1 across c and 4.8 along c). The mean ε₁ first rises through zero at 2.43 eV, but with an ε₂ of 6.8 that is too damped to count as a plasmon. The lowest zero that is sharp, or has little loss, is the plasmon at 11.71 eV.", "Up to 8 eV, the mean ε₂ of the transitions between bands has local peaks of 8.0 at 1.9 eV and 9.2 at 4.5 eV. It is already over 1 at 0.3 eV, the lowest energy that is looked at, so no onset is given. A clear window, in which it stays under 1 just above the plasmon, is looked for only where the plasmon lies under 5 eV.", "Between 0.5 and 5 eV, a small sphere of it in water absorbs with its most prominent peak at 3.20 eV, where its cross-section for each volume is 33 μm² per μm³ and ε is 1.6 + 5.4i for the polarisation that absorbs most. By 5 eV that cross-section has risen further, to 57. The sphere's plasmon needs ε₁ near −3.5 and a small ε₂.", "From 4.64 eV to 5.04 eV, ε₁ is negative for one polarisation and positive for another, and that is the widest of several such stretches. But to count as hyperbolic it has to be larger in size than ε₂ in both, and no such range is 0.05 eV wide. Within that stretch it comes nearest at 4.85 eV, where ε is 1.0 + 8.5i across c and −1.2 + 9.4i along c.", "The remaining notes are on the crystal's structure and ground state.", "The crystal lies 27 meV per atom above another structure of this formula, one built by analogy with a form of Y₄Ag₃In, in space group R-3m."]}, "run_times": {"this_property": ["r²SCAN single point with independent-particle optics (8 atoms, 324 k-points, 162-point k-mesh for the optics, 139 bands, k·p interpolation between the k-points): 60 s on 4 vCPUs (AMD EPYC)."]}}